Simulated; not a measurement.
{"formula": "CoAl", "space_group": "Pm-3m", "property": "a structure, formation energy and energy above competing phases from up to four learned potentials", "method": {"name": "a look by learned potentials, starting from the crystal as relaxed in r²SCAN", "program": "UPET 0.3.1; MACE 0.3.16; ASE 3.30", "run_in": "the learned potential PET-OMATPES", "as_run": ["Learned potentials relaxed the crystal again, with its symmetry kept, so the structure and all values here come from their relaxations and not from DFT's. They give no moments and no gap. This is PET-OMATPES's structure."], "in_general": "Up to four learned potentials, and not DFT, relax the crystal, its elements and its likeliest competing phases: PET-MAD 1.6 and PET-OMATPES, which learned r²SCAN, and PET-OMat and MACE-MPA-0, which learned PBE. The first that suits it gives the values. None has dispersion or tells magnetic orders apart. For nine in ten dense, nonmagnetic crystals, volume was within 1% of r²SCAN's, and energy above competing phases within 25 meV per atom. ASE relaxes each structure, and our own scripts compare their energies. A gas is taken as a solid, with a fixed correction to r²SCAN's gas in the potentials that learned that functional.", "caveats": ["In our tests against r²SCAN, PET-OMATPES's formation energies were typically 0.1 eV too low for each Co (with a scatter of 0.1)."]}, "notes": ["potential | learned from | space group | volume (Å³ per atom) | formation energy (eV per atom) | height above the lowest mixture (meV per atom)", "In our tests against r²SCAN, PET-OMATPES's formation energies were typically 0.1 eV too low for each Co (with a scatter of 0.1).", "Fixed settings of the potentials' relaxations of a crystal and its competing phases, unless a run says otherwise: BFGS moves the atoms and the cell together, in steps of up to 0.15 Å, until the forces are under 0.003 eV/Å or ten energies in a row lie within 0.04 meV per atom. It stops after 300 steps, or fewer in a cell of over 20 atoms, and has then settled only if its energy moved by under 2 meV per atom in the last fifth of those steps."], "caution": "Some of these results are doubtful; see the notes after them.", "values": {"volume_in_a_learned_potential_at_its_own_relaxed_structure_in_Å³_per_atom": 11.22, "formation_energy_in_a_learned_potential_at_its_own_relaxed_structures_in_eV_per_atom": -0.569, "energy_above_competing_phases_in_a_learned_potential_at_its_own_relaxed_structures_in_meV_per_atom": -98}, "structure": {"cell": {"a": 2.834}, "sites": [["Co", "1a", 0, 0, 0], ["Al", "1b", 0.5, 0.5, 0.5]], "relaxed_in": "r²SCAN", "starting_structure": "a calculated one from the Open Quantum Materials Database"}, "notes_on_the_results": {"notes": ["Learned potentials relaxed the crystal again, with its symmetry kept, so the structure and all values here come from their relaxations and not from DFT's. They give no moments and no gap. This is PET-OMATPES's structure.", "Relaxed CoAl: space group Pm-3m, 2 atoms in the primitive cell, 11.22 Å³ per atom, 6.36 g/cm³", "{\"group\": \"Pm-3m\", \"cell\": {\"a\": 2.821}, \"sites\": [[\"Co\", \"1a\", 0, 0, 0], [\"Al\", \"1b\", 0.5, 0.5, 0.5]]}", "Neighbours: Co has 8 Al at 2.44 Å and 6 Co at 2.82 Å. Al has 8 Co at 2.44 Å and 6 Al at 2.82 Å.", "PET-OMATPES | r²SCAN | Pm-3m | 11.22 | −0.569 | −98", "PET-OMat | PBE | Pm-3m | 11.58 | −0.608 | −100", "MACE-MPA-0 | PBE | Pm-3m | 11.57 | −0.607 | −99", "Each potential's energies are on its own scale. It relaxed the elements too, and the listed phases that were likeliest to compete: 4 compounds of other formulas. In PET-OMATPES the energy above these competing phases is −98 meV per atom, which is the height above the mixture.", "PET-MAD is left out, since it learned from calculations without spin. Given the above, the following numbers count as no result, and can be far off. PET-MAD gave a volume of 11.22 Å³ per atom, a formation energy of −0.789 eV per atom and a height of −128 meV per atom above the lowest mixture.", "In each potential, the lowest mixture is 73% Co₅Al₆ (from Alexandria, space group Immm) and 27% Co₅Al₃ (structure by analogy, space group Cmmm), by atoms.", "Relaxing the crystal took 3 steps in PET-OMATPES (from PET-OMat's result), 2 steps in PET-OMat and 2 steps in MACE-MPA-0."]}, "run_times": {"this_calculation": ["The learned potentials MACE-MPA-0, PET-MAD, PET-OMat and PET-OMATPES, relaxation in each, 9 runs: from 15 s (2 atoms) to 26 s (11 atoms) on 4 vCPUs, summing to 3.2 min."]}}